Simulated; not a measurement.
{"material": "InP₃ on GaAs(001)", "family": "metallic compounds on III–V and II–VI semiconductors", "design": {"semiconductor": "GaAs", "face": "(001)", "contact": "InP3"}, "name": "InP₃ on GaAs(001)", "semiconductor": "GaAs", "semiconductor_face": "(001)", "contact": "InP3", "contact_structure": "relaxed from COD 1536650", "contact_space_group": "R-3m", "spin": "none, so any magnetic order is left out", "terminating_element": null, "segregated_element": null, "method": "Periodic cells of alternating semiconductor and contact, each with two interfaces and its own orientation of the contact, which takes the strain. The learned potential PET-MAD chose each cell's endings and arrangement. Our DFT code then relaxed all but the semiconductor's middle in r²SCAN (PAW, 480 eV). A barrier joins r²SCAN's Fermi level to the bulk's HSE06 band edges through the electrostatic potential in that middle, with spin–orbit coupling in the valence edge. It and the interface energy are means of the cell's two interfaces. The interface energy is against the bulk semiconductor and the strained contact, whose strain energy is the learned potential's, at the chemical potentials given, which are in the middle of any range that is left free, and against the pure element for any added atoms. That with no reservoir has each cell at the potentials that favour it least, of those that the two crystals allow. A relaxation has settled once its forces are under 0.12 eV/Å and the next step promises under 0.03 eV, or once they are under 0.35 eV/Å and two steps have gained under 0.03 eV.", "check_against_measurements": {"summary": "This method failed its comparison with measurements on such contacts. Against 47 published barriers of cleanly laid contacts on III–V crystals, nearly all pure metals and two on an antimony-covered face, it was 0.30 eV off (root mean square), and 0.19 eV too low on average. The difference between two contacts on one crystal was 0.22 eV off, which is worse than the 0.17 eV of predicting none, though the difference between two semiconductors under one metal did beat that. These compounds, the ordered alloys and interface energies are unchecked. So these values are this method's, and aren't known to be a real contact's.", "properties": {}}, "notes": ["with one cell, the barrier is that of the arrangement found, and another search could give a different one", "arsenic's chemical potential is against its layers as r²SCAN relaxed them, which lie much further apart than in grey arsenic", "every interface is clean and at 0 K; the search lets the outer 3 to 4 Å of each crystal mix, which for a reactive metal can take up most or all of the contact, as that may be only 11 Å thick", "the search is short and can miss the lowest arrangement, and the barriers have no image lowering or band bending", "the k-mesh is shifted to leave out the zone's centre, so states at a band's very edge aren't sampled; a negative barrier means that the Fermi level lies in the band, and its size is rough", "VASP supplied the band edges' small steps from the k-mesh to the true extrema, and the spin–orbit shift"], "caution": "Some of these results are doubtful; see the notes after them.", "electron_barrier_eV": 0.1, "hole_barrier_eV": 1.13, "hse06_band_gap_eV": 1.23, "interface_energy_J_per_m2": 0.71, "interface_energy_with_no_reservoir_J_per_m2": 0.81, "values_are": "means over the cells", "cells_without_a_result": 0, "barrier_standard_error_eV": 0.14, "barrier_standard_error_is": "from the 0.14 eV by which such a contact's cells usually scatter", "chemical_potentials_against_the_elements_eV": {"Ga": -0.45, "As": -0.45, "In": -0.29, "P": -0.1}, "cells": [{"contact_face": "(11-23)", "contact_strains_percent": [3.9, -5.1], "area_angstrom2": 64.3, "formula": "As31Ga32In11P30", "electron_barrier_eV": 0.1, "hole_barrier_eV": 1.13, "interface_energy_J_per_m2": 0.71, "rough_electron_barriers_at_the_semiconductors_upper_and_lower_faces_from_the_field_in_its_middle_eV": [0.03, 0.17], "k_mesh": [6, 2, 1], "largest_force_eV_per_angstrom": 0.102, "relaxation_settled": true, "thickest_mixed_layer_angstrom": 0.3, "contact_atoms": 41, "contact_atoms_over_3.6_angstrom_from_the_semiconductors": 29, "structure_from_the_learned_potential": {"lattice_angstrom": [[4.01, 4.01, 0.0], [-8.019, 8.019, 0.0], [-1.248, 0.369, 36.666]], "species": ["In", "P", "P", "P", "In", "P", "P", "In", "P", "P", "P", "P", "Ga", "Ga", "Ga", "Ga", "As", "As", "As", "As", "Ga", "Ga", "Ga", "Ga", "As", "As", "As", "As", "Ga", "Ga", "Ga", "Ga", "As", "As", "As", "As", "Ga", "Ga", "Ga", "Ga", "As", "As", "As", "As", "Ga", "Ga", "Ga", "Ga", "As", "As", "As", "As", "Ga", "Ga", "Ga", "Ga", "As", "As", "As", "As", "Ga", "Ga", "Ga", "Ga", "As", "As", "As", "As", "Ga", "Ga", "Ga", "Ga", "P", "As", "As", "As", "P", "P", "In", "In", "In", "P", "P", "P", "P", "P", "P", "In", "P", "In", "P", "P", "P", "P", "In", "P", "P", "In", "P", "P", "P", "P", "In", "P"], "cartesian_positions_angstrom": [[-0.403, 5.657, -15.129], [-5.765, 8.06, -14.923], [-3.214, 10.446, -14.624], [-1.899, 8.907, -13.692], [-3.743, 6.997, -13.552], [0.711, 2.968, -13.013], [-0.659, 4.678, -12.77], [-4.662, 11.276, -12.625], [-0.03, 6.374, -11.49], [0.075, 1.575, -11.371], [-4.022, 7.01, -11.018], [-4.031, 9.309, -10.91], [1.936, 6.029, -10.177], [-1.869, 6.222, -9.984], [-6.011, 6.053, -9.8], [-6.082, 9.812, -9.779], [-2.011, 4.057, -8.712], [1.992, 4.002, -8.662], [-1.873, 8.065, -8.406], [-6.111, 7.948, -8.294], [-0.027, 4.022, -7.218], [-3.876, 4.003, -7.072], [-3.965, 8.012, -7.056], [3.869, 4.004, -7.026], [-0.026, 2.046, -5.702], [0.019, 5.984, -5.702], [-3.979, 6.002, -5.659], [-4.032, 10.014, -5.648], [-6.015, 6.015, -4.253], [2.005, 2.005, -4.253], [2.005, 6.015, -4.253], [-2.005, 6.015, -4.253], [-6.015, 8.019, -2.835], [2.005, 4.01, -2.835], [-2.005, 4.01, -2.835], [-2.005, 8.019, -2.835], [-4.01, 4.01, -1.418], [-4.01, 8.019, -1.418], [4.01, 4.01, -1.418], [0.0, 4.01, -1.418], [-4.01, 6.015, 0.0], [-4.01, 10.024, 0.0], [0.0, 2.005, 0.0], [0.0, 6.015, 0.0], [2.005, 6.015, 1.418], [-2.005, 6.015, 1.418], [-6.015, 6.015, 1.418], [2.005, 2.005, 1.418], [-2.005, 4.01, 2.835], [-2.005, 8.019, 2.835], [-6.015, 8.019, 2.835], [2.005, 4.01, 2.835], [4.01, 4.01, 4.253], [0.0, 4.01, 4.253], [0.0, 8.019, 4.253], [-4.01, 8.019, 4.253], [0.009, 2.005, 5.677], [0.0, 6.017, 5.681], [-4.003, 6.011, 5.676], [-4.029, 10.024, 5.678], [-6.024, 6.041, 7.054], [-1.994, 2.031, 7.076], [-2.003, 5.975, 7.095], [1.996, 1.996, 7.116], [-2.023, 8.033, 8.444], [2.01, 4.042, 8.503], [-6.056, 7.996, 8.566], [-1.943, 3.98, 8.581], [-3.992, 8.095, 9.864], [-0.042, 7.978, 9.816], [-0.071, 0.081, 9.978], [0.113, 3.953, 10.01], [-4.175, 10.048, 11.236], [-3.993, 5.991, 11.199], [-0.007, 6.067, 11.389], [0.031, 2.008, 11.545], [-2.048, 5.711, 12.498], [-5.907, 9.393, 12.522], [-2.173, 9.994, 12.852], [-2.222, 3.212, 13.237], [-2.807, 7.614, 14.297], [-5.432, 10.358, 14.489], [1.318, 4.135, 14.526], [-4.74, 6.056, 15.01], [-1.175, 1.663, 14.99], [-3.573, 4.269, 15.531], [-1.053, 6.73, 16.019], [-6.882, 8.714, 15.934], [-5.76, 6.563, 16.856], [0.252, 4.525, 16.909], [-3.278, 8.971, 17.043], [-1.6, 2.598, 16.991], [-1.919, 7.454, 17.904], [-0.243, 1.274, 18.135], [-3.578, 5.288, 18.246], [2.303, 3.658, 18.534], [-2.492, 3.688, 20.044], [-4.232, 9.634, 19.426], [0.196, 5.967, 19.722], [-6.06, 7.701, 19.885], [1.493, 4.36, 20.464], [-4.734, 6.123, 20.703], [-0.316, 2.452, 20.696], [-2.293, 8.59, 21.074]]}, "structure_relaxed_in_r2scan": {"lattice_angstrom": [[4.01, 4.01, 0.0], [-8.019, 8.019, 0.0], [-1.254, 0.357, 36.668]], "species": ["In", "P", "P", "P", "In", "P", "P", "In", "P", "P", "P", "P", "Ga", "Ga", "Ga", "Ga", "As", "As", "As", "As", "Ga", "Ga", "Ga", "Ga", "As", "As", "As", "As", "Ga", "Ga", "Ga", "Ga", "As", "As", "As", "As", "Ga", "Ga", "Ga", "Ga", "As", "As", "As", "As", "Ga", "Ga", "Ga", "Ga", "As", "As", "As", "As", "Ga", "Ga", "Ga", "Ga", "As", "As", "As", "As", "Ga", "Ga", "Ga", "Ga", "As", "As", "As", "As", "Ga", "Ga", "Ga", "Ga", "P", "As", "As", "As", "P", "P", "In", "In", "In", "P", "P", "P", "P", "P", "P", "In", "P", "In", "P", "P", "P", "P", "In", "P", "P", "In", "P", "P", "P", "P", "In", "P"], "cartesian_positions_angstrom": [[-0.372, 5.64, -15.13], [-5.773, 8.086, -14.925], [-3.232, 10.467, -14.609], [-1.904, 8.915, -13.697], [-3.752, 7.008, -13.557], [0.71, 2.984, -12.98], [-0.633, 4.707, -12.757], [-4.664, 11.288, -12.596], [-0.029, 6.374, -11.445], [0.076, 1.599, -11.354], [-4.024, 7.002, -11.007], [-4.031, 9.284, -10.903], [1.949, 6.031, -10.169], [-1.876, 6.222, -9.961], [-6.012, 6.052, -9.809], [-6.086, 9.805, -9.779], [-2.016, 4.054, -8.688], [1.992, 3.998, -8.648], [-1.881, 8.072, -8.382], [-6.114, 7.939, -8.278], [-0.025, 4.022, -7.218], [-3.879, 4.002, -7.066], [-3.973, 8.013, -7.058], [3.864, 3.999, -7.026], [-0.024, 2.045, -5.696], [0.018, 5.983, -5.693], [-3.98, 6.005, -5.653], [-4.033, 10.012, -5.641], [-6.015, 6.015, -4.253], [2.005, 2.005, -4.253], [2.005, 6.015, -4.253], [-2.005, 6.015, -4.253], [-6.015, 8.019, -2.835], [2.005, 4.01, -2.835], [-2.005, 4.01, -2.835], [-2.005, 8.019, -2.835], [-4.01, 4.01, -1.418], [-4.01, 8.019, -1.418], [4.01, 4.01, -1.418], [0.0, 4.01, -1.418], [-4.01, 6.015, 0.0], [-4.01, 10.024, 0.0], [0.0, 2.005, 0.0], [0.0, 6.015, 0.0], [2.005, 6.015, 1.418], [-2.005, 6.015, 1.418], [-6.015, 6.015, 1.418], [2.005, 2.005, 1.418], [-2.005, 4.01, 2.835], [-2.005, 8.019, 2.835], [-6.015, 8.019, 2.835], [2.005, 4.01, 2.835], [4.01, 4.01, 4.253], [0.0, 4.01, 4.253], [0.0, 8.019, 4.253], [-4.01, 8.019, 4.253], [0.011, 2.006, 5.674], [-0.0, 6.017, 5.673], [-4.003, 6.009, 5.671], [-4.024, 10.024, 5.671], [-6.02, 6.034, 7.06], [-1.997, 2.023, 7.079], [-2.002, 5.968, 7.1], [2.003, 1.999, 7.121], [-2.028, 8.023, 8.436], [2.016, 4.043, 8.497], [-6.053, 7.997, 8.539], [-1.942, 3.976, 8.561], [-3.999, 8.099, 9.876], [-0.04, 7.971, 9.825], [-0.054, 0.104, 9.984], [0.111, 3.952, 10.025], [-4.177, 10.068, 11.222], [-4.021, 5.989, 11.195], [-0.011, 6.06, 11.394], [0.042, 2.009, 11.557], [-2.069, 5.714, 12.451], [-5.869, 9.372, 12.498], [-2.192, 9.871, 12.866], [-2.314, 3.267, 13.292], [-2.804, 7.565, 14.269], [-5.401, 10.338, 14.459], [1.365, 4.128, 14.505], [-4.724, 6.094, 15.015], [-1.143, 1.68, 14.927], [-3.561, 4.304, 15.6], [-1.037, 6.731, 16.033], [-6.862, 8.706, 15.897], [-5.734, 6.591, 16.886], [0.28, 4.561, 16.898], [-3.248, 8.981, 17.084], [-1.527, 2.622, 16.924], [-1.909, 7.438, 17.912], [-0.23, 1.28, 18.103], [-3.606, 5.356, 18.267], [2.304, 3.653, 18.519], [-2.526, 3.699, 20.003], [-4.261, 9.634, 19.417], [0.196, 5.928, 19.722], [-6.109, 7.73, 19.858], [1.515, 4.316, 20.465], [-4.792, 6.151, 20.648], [-0.344, 2.447, 20.663], [-2.294, 8.567, 21.085]]}}], "notes_on_the_results": {"notes": ["at electron barriers under 0.23 eV the Fermi level is inside r²SCAN's own conduction band, whose electrons may hold the barrier up", "the search could add or remove atoms at the chemical potentials given, as if from a reservoir, and the interface energy includes what that gained; had the two crystals been their only source, with pure elements left over, the same cells would give 0.81 J/m², or less if those elements reacted in turn", "the calculated gap is 0.2 to 0.4 eV narrower than the measured one"]}, "run_times": ["structure search with the learned potential PET-MAD (104 atoms): 479 s on 16 vCPUs (AMD EPYC).", "r²SCAN relaxation in our DFT code (104 atoms): 83 s on 16 vCPUs (AMD EPYC).", "r²SCAN single point in our DFT code (104 atoms): 627 s on 16 vCPUs (AMD EPYC)."]}